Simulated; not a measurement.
{"formula": "Na3AlF6", "space_group": "P2_1/c", "property": "relaxed structure and ground state", "method": {"name": "rVV10", "program": "VASP 6.6.1", "in_general": "The crystal is relaxed with density functional theory in VASP, a plane-wave PAW code, using rVV10, a nonlocal van der Waals functional, with spin. DFT starts from a learned potential's guess (PET-MAD or PET-OMat) where that lies near the starting structure, and from the starting structure too where the guess goes far. A few collinear magnetic orders are tried wherever a moment survives, and the relaxation keeps the starting symmetry unless such an order lowers it. All this is at 0 K, for perfectly ordered crystals, without zero-point energy, spin–orbit coupling or a Hubbard U. VASP gives the energies, forces and stresses, and our own optimiser moves the atoms and the cell, with the stress corrected for the finite cutoff."}, "values": {"volume_Å3_per_atom": 11.85, "density_g_per_cm3": 2.94, "formation_energy_eV_per_atom": -3.28, "band_gap_eV": 6.6, "least_direct_gap_eV": 6.66, "magnetic_order": "none"}, "structure": {"cell": {"a": 5.406, "b": 5.632, "c": 9.45, "beta": 124.54}, "sites": [["Na", "2a", 0, 0, 0], ["Na", "4e", 0.2298, 0.0567, 0.7465], ["Al", "2d", 0.5, 0, 0.5], ["F", "4e", 0.1744, 0.1748, 0.4508], ["F", "4e", 0.2684, 0.7287, 0.4324], ["F", "4e", 0.3903, 0.0493, 0.2791]], "relaxed_in": "rVV10", "starting_structure": "a measured one from the Crystallography Open Database", "before_relaxation": {"space_group": "P2_1/c", "cell": {"a": 5.405, "b": 5.593, "c": 9.448, "beta": 124.71}, "sites": [["Na", "2a", 0, 0, 0], ["Na", "4e", 0.2344, 0.052, 0.7482], ["Al", "2d", 0.5, 0, 0.5], ["F", "4e", 0.1785, 0.1765, 0.453], ["F", "4e", 0.2715, 0.7285, 0.4362], ["F", "4e", 0.3848, 0.0436, 0.2818]]}}, "measured": ["Measured at an unlisted temperature: a = 5.405 Å, b = 5.593 Å, c = 9.448 Å and β = 124.71° (Ross et al., Journal of Solid State Chemistry, 2003; COD 9012281). The relaxed volume is 0.9% larger. In the measured cell, the relaxed fractional coordinates put every atom within 0.06 Å of its measured place."], "notes_on_the_results": {"notes": ["Relaxed Na₃AlF₆: space group P2_1/c, 20 atoms in the primitive cell, 11.85 Å³ per atom, 2.94 g/cm³", "Neighbours: Na1 has 6 F (2 at 2.23, 2 at 2.28 and 2 at 2.29 Å) [NaF₆ octahedron, angles 85 to 95°]. Na2 has 8 F at 2.28 to 2.86 Å [1 more F at 3.28 Å]. Al has 6 F (2 at 1.83 and 4 at 1.84 Å) [AlF₆ octahedron]. F1 has 1 Al at 1.83 Å and 4 Na (2 at 2.23 to 2.31 and 2 at 2.60 to 2.72 Å). F2 has 1 Al at 1.84 Å and 4 Na (3 at 2.29 to 2.53 and 1 at 2.86 Å). F3 has 1 Al at 1.84 Å and 3 Na (2 at 2.28 and 1 at 2.34 Å). The shortest Na–Na distance is 3.15 Å and Na–Al 3.18 Å.", "Formation energy: −3.280 eV per atom, from bcc Na (space group Im-3m), fcc Al (space group Fm-3m) and F₂ molecules.", "Magnetism: no moments survive from a start with parallel spins.", "Band gap (rVV10): 6.60 eV, indirect, from the zone-boundary point k = (0.5, 0, 0) to Γ. The least direct gap is 6.66 eV, at Γ. Here k is in the reciprocal axes of the conventional cell."]}, "run_times": {"this_calculation": ["VASP, rVV10 single point, 2 runs (20 atoms): 35 s (24 k-points, spin-polarised, light settings) and 66 s (90 k-points) on 32 vCPUs (Intel Xeon).", "The learned potential PET-OMat, finite-difference Hessian to precondition DFT's relaxation (20 atoms): 10 s on 4 vCPUs (AMD EPYC).", "VASP, rVV10 relaxation (20 atoms, 24 k-points, 3 steps): 70 s on 32 vCPUs (Intel Xeon).", "VASP, rVV10 single point with band energies (20 atoms, 36 k-points, bands at 126 k-points): 2.6 min on 32 vCPUs (Intel Xeon).", "Together these used 2.9 vCPU-hours."]}}